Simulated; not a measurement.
{"formula": "Mg2GeSiN4", "space_group": "Pmn2_1", "property": "point defect", "of": {"defect": "interstitial H"}, "method": {"name": "r²SCAN supercell at one k-point, searched from several starting structures in PBEsol, corrected for its size, and set against HSE06's band edges", "program": "VASP 6.6.1, with our DFT code for the band edges and the permittivity, and pydefect 0.10.1 for the correction", "known_error": "Hydrogen's levels were 0.07 eV from measured ones on average in eight semiconductors, though in wide gaps it came out deep where a shallow state is also seen; formation energies were 0.5 eV off for Schottky and Frenkel pairs, nearly all in halides, and a like calculation of neutral oxygen vacancies was 0.8 eV off."}, "notes": ["Charges from +1 to −1 were calculated, in a supercell of 64 atoms whose images lie 9.8 Å apart. There, at one mean-value k-point, away from Γ, VASP relaxed eleven defect structures with PBEsol, and then, with r²SCAN, the best at each charge that the defect held. A relaxation stops, often at its first step in the second functional, once it is predicted to gain under 4 meV more in the first or 8 meV in the second, and that gain is counted. One that runs out of steps may have up to 50 meV left. The size correction (after Kumagai and Oba) uses a static permittivity of 7.2 to 9.1 by axis.", "Only its likeliest places were calculated, so a lower one may have been missed. Only the nearest neighbours are listed, so longer bonds may be left out. HSE06 often makes so wide a gap too narrow, by a few tenths of an eV or, in the widest, by over 2 eV, so levels may lie further from one edge or both than is given, and one just inside the true gap may be missed. The edges' error also passes into the formation energies of charged states, and of those with a shallow or localised carrier.", "The remaining notes are on the crystal's structure and ground state.", "The gap in r²SCAN is typically 20 to 30% too narrow, by our tests."], "caution": "Some of these results are doubtful; see the notes after them.", "values": {"host_band_gap_eV": 3.97, "stable_charges": [1, -1], "transition_levels": [{"charges": "+1/-1", "above_valence_band_eV": 2.78, "below_conduction_band_eV": 1.19}], "formation_energy_with_fermi_level_at_valence_band_top_eV": {"+1": -0.6, "-1": 4.96}, "formation_energy_with_fermi_level_in_mid_gap_eV": 1.39, "growth_for_these_energies": {"favours_the_defect": "most", "chemical_potentials_from_elements_at_0_K_eV": {"H": -0.71}, "in_equilibrium_with": ["H₂ gas at 1000 K and 1 bar"]}}, "structure": {"cell": {"a": 6.137, "b": 5.701, "c": 5.083}, "sites": [["Mg", "4b", 0.2497, 0.1688, 0], ["Ge", "2a", 0, 0.3494, 0.4904], ["Si", "2a", 0, 0.657, 0.99], ["N", "2a", 0, 0.377, 0.1261], ["N", "2a", 0, 0.6393, 0.6487], ["N", "4b", 0.2395, 0.8121, 0.0858]], "relaxed_in": "r²SCAN", "starting_structure": "a calculated one from the Alexandria database"}, "ground_state": {"method": "r²SCAN", "program": "our DFT code", "energy_above_hull_meV_per_atom": 55, "magnetic_order": "none"}, "notes_on_the_results": {"notes": ["Aligned by the mean electrostatic potential, HSE06's valence-band top lies 0.70 eV below r²SCAN's, and its conduction-band bottom 0.18 eV above r²SCAN's, whose gap is 3.09 eV with the supercell's settings. Unless it is said below, a deep level stays put while those edges move, so its depth changes by that edge's shift.", "The level (+1/−1) takes more than one electron at once (negative U), and there the charge 0 lies 0.83 eV higher with its electron self-trapped (and its self-interaction taken out).", "At a charge of +1, it has 1 N at 1.07 Å. At a charge of −1, it has 1 Ge at 1.79 Å and 2 Mg at 1.96 Å.", "These further numbers aren't settled. The distortion that traps the electron costs 1.42 eV, so that its light would peak at 2.19 eV.", "With the Fermi level at the valence-band top, the formation energy is 3.01 eV at a charge of 0. By these runs that charge is never stable.", "H₂ is taken as no richer than at 1000 K and 1 bar, and all else is at 0 K. With the Fermi level less than 0.60 eV above the valence-band top its energy is below zero, so it would form until it had pushed the Fermi level back."]}, "run_times": {"this_property": ["Our DFT code, r²SCAN single point (16 atoms, 54 k-points): 10 s on 4 vCPUs (Intel Xeon 6975P-C).", "Our DFT code, HSE06 single point (16 atoms, 36 k-points): 36 s on 16 vCPUs (Intel Xeon).", "Our DFT code, r²SCAN single point with band energies (16 atoms, 108 k-points, bands at 4 k-points): 10 s on 4 vCPUs (AMD EPYC 9R45).", "Our DFT code, r²SCAN DFPT Γ-point phonons, permittivity and Born charges with their ground state (16 atoms, 54 k-points, further k-points of its own for the field's response): 78 s on 4 vCPUs (AMD EPYC 9R45).", "pydefect, finite-size charge corrections, 17 runs: 2 to 3 s each on 4 vCPUs, summing to 40 s.", "Its runs, timed or not, include those on the perfect crystal, and any on an element, but not those behind its hull of competing phases."]}}